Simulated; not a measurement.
{"title": "The residual resistivity of ScSi (CrB type) with vacancies on sites of Si, 6.2 for each 100 of all its sites, which is 12% of its Si sites", "composition, at.%": {"Sc": 53.3, "Si": 46.7}, "the perfect crystal": "ScSi (CrB type), Cmcm (63)", "series": ["The residual resistivity of ScSi (CrB type) with vacancies on sites of Si", "The residual resistivity of ScSi (CrB type) with defects, about 6 for each 100 of all the crystal's sites", "The residual resistivity of silicides with vacancies on sites of Si, about 6 for each 100 of all the crystal's sites"], "method": "The Kubo–Greenwood formula, summed by our own script on the levels and velocities of plane-wave PAW DFT in VASP 6.6.1, in PBEsol, r²SCAN and LDA, all on structures that PBEsol relaxed at 400 eV on 2×2×2 k-points. Each method has one self-consistent run on each cell, on 8 other inequivalent k-points, at 400 eV, with a Gaussian smearing of 0.1 eV and the PBE PAW datasets Si and Sc_sv. The moments are collinear and began parallel, but were free to turn over, and no other magnetic order was tried. Each spin's resistivity is fitted alone, and the two are combined in parallel, as if no spin flipped. PBEsol comes first, since r²SCAN tends to overestimate metals' moments. Since weak moments are easily lost, each run's charge first settled without spin, and moments of 1.2 μB on each Sc then had 20 steps of plain mixing, before Pulay's. The atoms' relaxation had no spin. The perfect crystal was run without spin. A periodic cell conducts perfectly by itself, so each one's conductivity, as a mean over directions, was summed with an added scattering rate η of 0.1 to 0.5 eV (a Lorentzian's half width), and fitted to 1/(ρ + aη) + cη. The result is the cells' mean ρ, and the extrapolation is our own. The atoms are at rest, so it leaves out phonons, as well as grain boundaries, surfaces, spin–orbit coupling and localisation beyond the cell.", "structures found by": "Three supercells of different shapes each had 96 Sc and 96 Si sites. In each, 12 random Si atoms were taken out. Each cell was shaken and relaxed on the learned potential PET-MAD, and PBEsol then relaxed its atoms and its cell. The disorder is frozen in, and wasn't annealed. We didn't calculate whether the crystal would hold so much, or would hold it in this form, so a real film may instead have other defects, clusters or a second phase.", "our tests": "We compared about 680 of our results with about 3 defects for each 100 sites, in PBEsol, with the dilute limit by another method and program, which they needn't match exactly. In hosts with ample carriers, about 530 defects with no spin gave a median of 0.99 times that limit, with four fifths between 0.78 and 1.22 times, and all between 0.3 and 2.5. Another 70 weak scatterers, whose limit is under 5 µΩ·cm, gave 0.8 to 2.3 times, and 34 that were run with spin 0.2 to 1.9. In semimetals and other hosts with few carriers, 46 gave 0.1 to 3.3 times. That leaves out the cases that we call unresolved and ten whose guests lay in another place, and no larger amount was compared. The functionals share these errors, so their spread is no bound on them.", "lab check": "This method narrowly passed its lab check on crystals. r²SCAN (or PBEsol, for three with moments) was off by a factor of 1.32 on average, where our limit for passing is 1.35, against the measured residual resistivities of 21 crystals with 2 to 26% of vacancies or solutes. It gave 0.6 to 1.3 times the measured value, but 3.5 times for one nitride whose perfect crystal is unstable. It put in the right order all ten pairs that differ only in amount, and whose measured values differ by over 20%. None had interstitials or exchanged atoms, and none was of NiAl, TiN, Ru, Mo, Rh or Ir.", "doubts": ["Its moments began parallel, and its electrons' spins never flip. Unaligned moments or spin–orbit coupling could raise the value. r²SCAN tends to overestimate metals' moments.", "Some of these results are doubtful; see the notes after them."], "what failed in a cell": ["In r²SCAN: It passed its time limit."], "results": {"PBEsol": {"the residual resistivity, in µΩ·cm": 119, "the same from each cell alone, µΩ·cm": [133, 104], "the same from η of 0.2 to 0.6 eV, µΩ·cm": 129, "the same for each spin alone, along the starting moments and against them, as a mean over the cells with spin, µΩ·cm": [240, 240], "the same for the perfect crystal, which should give zero, µΩ·cm": 1.9, "states at the Fermi level, per eV and atom": 0.66, "the perfect crystal's states there": 0.54, "mean and largest size of an atom's moment, μB": [0.0, 0.06], "each cell's net moment and the sum of its atoms' moments' sizes, μB": [[0.0, 0.0]]}, "r²SCAN": {"the residual resistivity, in µΩ·cm": 119, "the same from each cell alone, µΩ·cm": [138, 101], "the same from η of 0.2 to 0.6 eV, µΩ·cm": 131, "the same for each spin alone, along the starting moments and against them, as a mean over the cells with spin, µΩ·cm": [240, 240], "the same for the perfect crystal, which should give zero, µΩ·cm": 1.4, "states at the Fermi level, per eV and atom": 0.55, "the perfect crystal's states there": 0.49, "mean and largest size of an atom's moment, μB": [0.02, 0.3], "each cell's net moment and the sum of its atoms' moments' sizes, μB": [[3.1, 4.0], [3.9, 4.9]]}, "LDA": {"the residual resistivity, in µΩ·cm": 119, "the same from each cell alone, µΩ·cm": [134, 105], "the same from η of 0.2 to 0.6 eV, µΩ·cm": 130, "the same for each spin alone, along the starting moments and against them, as a mean over the cells with spin, µΩ·cm": [240, 240], "the same for the perfect crystal, which should give zero, µΩ·cm": 2.1, "states at the Fermi level, per eV and atom": 0.68, "the perfect crystal's states there": 0.55, "mean and largest size of an atom's moment, μB": [0.0, 0.0], "each cell's net moment and the sum of its atoms' moments' sizes, μB": [[0.0, 0.0], [0.0, 0.0]]}}, "the methods' range, as % of their mean": 0, "the resistivity over the number of defects for each 100 of all the sites, µΩ·cm": {"PBEsol": 19, "r²SCAN": 19, "LDA": 19}, "each element's rough share of the states at the Fermi level within the atoms' spheres, in PBEsol, %": {"Sc": 91, "Si": 9}, "the relaxed cells, in PBEsol": {"density, g/cm³": 3.31, "the perfect crystal's density, g/cm³": 3.43, "swelling over the perfect crystal with as many sites, % by volume (unsure by 0.5 points or more)": -1.2, "the largest principal strain of any cell against the perfect crystal, at equal volumes, % (unsure by up to 2 points)": 1.2, "rms move of the atoms from their sites, Å": 0.05, "shortest and typical distance from an atom of the first element to the nearest of the second, Å": {"Si–Si": [2.38, 2.42], "Si–Sc": [2.67, 2.72], "Sc–Sc": [3.22, 3.28]}}, "the first cell": {"vectors, Å": [[0.0, 0.005, 14.691], [-13.59, 4.893, 0.002], [-5.824, -14.678, -0.005]], "atoms, Å": [["Si", -13.53, -10.52, 0.93], ["Si", -13.57, -8.98, 6.44], ["Si", -13.56, -10.5, 4.58], ["Si", -13.57, -8.98, 10.11], ["Si", -13.56, -10.57, 8.29], ["Si", -13.53, -8.99, 13.75], ["Si", -13.55, -10.58, 11.92], ["Si", -11.66, -4.07, 2.74], ["Si", -11.66, -5.68, 0.91], ["Si", -11.64, -4.09, 6.44], ["Si", -11.66, -5.67, 4.58], ["Si", -11.64, -4.09, 10.12], ["Si", -11.65, -5.67, 8.28], ["Si", -11.67, -4.08, 13.77], ["Si", -11.61, -5.68, 11.95], ["Si", -9.71, 0.75, 2.74], ["Si", -9.62, 0.81, 6.46], ["Si", -9.68, -0.77, 4.62], ["Si", -9.63, 0.8, 10.08], ["Si", -9.64, -0.79, 8.27], ["Si", -9.71, 0.72, 13.79], ["Si", -9.69, -0.8, 11.93], ["Si", -9.76, -9.03, 2.71], ["Si", -9.71, -8.98, 6.43], ["Si", -9.72, -10.57, 4.59], ["Si", -9.68, -8.99, 10.1], ["Si", -9.71, -10.58, 8.25], ["Si", -9.65, -10.54, 11.97], ["Si", -7.78, -4.09, 2.77], ["Si", -7.77, -5.68, 0.93], ["Si", -7.77, -4.09, 6.42], ["Si", -7.77, -5.67, 4.58], ["Si", -7.75, -4.16, 10.12], ["Si", -7.76, -5.68, 8.26], ["Si", -7.73, -4.15, 13.76], ["Si", -5.82, 0.81, 2.74], ["Si", -5.87, -0.8, 0.92], ["Si", -5.83, -0.72, 4.61], ["Si", -5.82, 0.8, 13.78], ["Si", -5.82, -0.74, 11.91], ["Si", -5.84, -8.99, 2.75], ["Si", -5.87, -10.58, 0.93], ["Si", -5.84, -9.01, 6.4], ["Si", -5.83, -10.58, 4.57], ["Si", -5.84, -9.07, 10.12], ["Si", -5.83, -10.59, 8.25], ["Si", -5.84, -9.05, 13.76], ["Si", -3.88, -4.1, 2.76], ["Si", -3.85, -5.62, 0.89], ["Si", -3.89, -4.09, 6.43], ["Si", -3.88, -5.68, 4.6], ["Si", -3.9, -4.1, 10.09], ["Si", -3.9, -5.69, 8.24], ["Si", -3.93, -5.63, 11.96], ["Si", -7.78, -13.89, 2.75], ["Si", -1.97, -0.81, 0.92], ["Si", -7.84, -13.89, 6.42], ["Si", -1.97, -0.79, 4.6], ["Si", -7.84, -13.89, 10.08], ["Si", -2.02, -0.8, 8.26], ["Si", -7.78, -13.9, 13.76], ["Si", -1.97, -0.81, 11.92], ["Si", -15.53, -4.09, 2.75], ["Si", -15.53, -5.62, 0.89], ["Si", -15.54, -4.1, 6.43], ["Si", -15.53, -5.68, 4.6], ["Si", -15.56, -4.1, 10.1], ["Si", -15.54, -5.68, 8.25], ["Si", -15.6, -5.62, 11.97], ["Si", -13.57, 0.74, 2.74], ["Si", -13.58, 0.8, 6.44], ["Si", -13.58, -0.78, 4.6], ["Si", -13.58, 0.8, 10.08], ["Si", -13.59, -0.78, 8.27], ["Si", -13.64, 0.74, 13.78], ["Si", -13.61, -0.79, 11.92], ["Si", -17.42, -9.0, 2.74], ["Si", -11.63, 4.07, 0.91], ["Si", -17.48, -9.0, 6.43], ["Si", -11.63, 4.1, 4.6], ["Si", -17.49, -8.99, 10.1], ["Si", -11.64, 4.1, 8.26], ["Si", -17.47, -9.0, 13.77], ["Si", -11.64, 4.1, 11.93], ["Sc", -13.61, -6.23, 2.73], ["Sc", -7.78, 1.38, 0.91], ["Sc", -13.58, -6.25, 6.43], ["Sc", -7.76, 1.4, 4.56], ["Sc", -13.61, -6.24, 10.14], ["Sc", -7.63, 1.36, 8.29], ["Sc", -13.61, -6.25, 13.77], ["Sc", -7.76, 1.36, 11.96], ["Sc", -11.63, -1.35, 2.8], ["Sc", -11.65, -8.39, 0.9], ["Sc", -11.62, -1.35, 6.44], ["Sc", -11.65, -8.41, 4.6], ["Sc", -11.63, -1.36, 10.11], ["Sc", -11.63, -8.4, 8.28], ["Sc", -11.67, -1.37, 13.72], ["Sc", -11.57, -8.41, 11.94], ["Sc", -15.48, -11.15, 2.75], ["Sc", -9.69, -3.51, 0.9], ["Sc", -15.48, -11.14, 6.43], ["Sc", -9.71, -3.51, 4.58], ["Sc", -15.51, -11.15, 10.09], ["Sc", -9.68, -3.51, 8.29], ["Sc", -15.48, -11.18, 13.77], ["Sc", -9.67, -3.53, 11.96], ["Sc", -9.72, -6.27, 2.73], ["Sc", -3.88, 1.36, 0.91], ["Sc", -9.71, -6.24, 6.43], ["Sc", -3.92, 1.37, 4.57], ["Sc", -9.67, -6.25, 10.11], ["Sc", -4.0, 1.36, 8.25], ["Sc", -9.67, -6.24, 13.8], ["Sc", -3.91, 1.38, 11.95], ["Sc", -7.76, -1.35, 2.8], ["Sc", -7.8, -8.41, 0.91], ["Sc", -7.69, -1.35, 6.42], ["Sc", -7.8, -8.41, 4.56], ["Sc", -7.7, -1.4, 10.11], ["Sc", -7.74, -8.41, 8.27], ["Sc", -7.74, -1.39, 13.72], ["Sc", -7.75, -8.46, 11.93], ["Sc", -11.65, -11.14, 2.77], ["Sc", -5.83, -3.54, 0.94], ["Sc", -11.66, -11.14, 6.43], ["Sc", -5.83, -3.49, 4.59], ["Sc", -11.61, -11.14, 10.11], ["Sc", -5.85, -3.52, 8.28], ["Sc", -11.61, -11.16, 13.75], ["Sc", -5.84, -3.52, 11.9], ["Sc", -5.8, -6.25, 2.75], ["Sc", -5.83, -13.32, 0.91], ["Sc", -5.83, -6.26, 6.41], ["Sc", -5.83, -13.32, 4.58], ["Sc", -5.83, -6.29, 10.1], ["Sc", -5.86, -13.32, 8.26], ["Sc", -5.82, -6.29, 13.81], ["Sc", -5.84, -13.35, 11.92], ["Sc", -3.91, -1.37, 2.76], ["Sc", -3.89, -8.39, 0.91], ["Sc", -3.96, -1.36, 6.43], ["Sc", -3.89, -8.42, 4.58], ["Sc", -3.97, -1.37, 10.09], ["Sc", -3.92, -8.43, 8.27], ["Sc", -3.91, -1.36, 13.76], ["Sc", -3.92, -8.39, 11.91], ["Sc", -7.82, -11.15, 2.75], ["Sc", -1.92, -3.54, 0.96], ["Sc", -7.78, -11.16, 6.42], ["Sc", -1.92, -3.53, 4.58], ["Sc", -7.78, -11.16, 10.07], ["Sc", -1.95, -3.53, 8.27], ["Sc", -7.76, -11.18, 13.78], ["Sc", -1.95, -3.53, 11.9], ["Sc", -15.53, -1.36, 2.76], ["Sc", -15.48, -8.4, 0.87], ["Sc", -15.53, -1.36, 6.43], ["Sc", -15.51, -8.42, 4.62], ["Sc", -15.56, -1.37, 10.11], ["Sc", -15.53, -8.41, 8.26], ["Sc", -15.57, -1.32, 13.72], ["Sc", -15.53, -8.39, 11.95], ["Sc", -13.59, 3.51, 2.76], ["Sc", -13.61, -3.5, 0.92], ["Sc", -13.61, 3.54, 6.44], ["Sc", -13.59, -3.51, 4.58], ["Sc", -13.61, 3.53, 10.08], ["Sc", -13.6, -3.52, 8.29], ["Sc", -13.6, 3.5, 13.77], ["Sc", -13.63, -3.52, 11.94], ["Sc", -17.45, -6.26, 2.73], ["Sc", -11.65, 1.32, 0.91], ["Sc", -17.48, -6.26, 6.42], ["Sc", -11.62, 1.37, 4.6], ["Sc", -17.48, -6.26, 10.09], ["Sc", -11.61, 1.37, 8.27], ["Sc", -17.5, -6.25, 13.82], ["Sc", -11.64, 1.36, 11.94]]}, "notes_on_the_results": {"doubts": ["In r²SCAN the cells differ so much that the value is over 15% unsure.", "It rests on only 2 of the three cells."]}, "run_times": ["relaxations with the learned potential PET-MAD, and not DFT, 4 runs (180 to 192 atoms): 19 to 23 s each on 4 vCPUs (Intel Xeon).", "PBEsol relaxation, in VASP, 4 runs (180 to 192 atoms): 1,926 to 3,286 s each on 32 vCPUs (AMD EPYC, Intel Xeon).", "single point with optical matrix elements, in VASP, with no result as it passed its time limit: 36,004 s on 32 vCPUs (AMD EPYC).", "single point with optical matrix elements, in VASP, with no result as it ran out of memory, 8 runs: 4,830 to 15,628 s each on 32 vCPUs (AMD EPYC, Intel Xeon).", "PBEsol single point with optical matrix elements, in VASP, 6 runs (180 to 192 atoms): 1,415 to 6,463 s each on 32 vCPUs (AMD EPYC, Intel Xeon).", "LDA single point with optical matrix elements, in VASP, 6 runs (180 to 192 atoms): 1,398 to 10,813 s each on 32 vCPUs (AMD EPYC, Intel Xeon).", "r²SCAN single point with optical matrix elements, in VASP, 5 runs (180 to 192 atoms): 2,314 to 23,765 s each on 32 vCPUs (AMD EPYC, Intel Xeon)."]}